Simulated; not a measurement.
{"formula": "Zn5TeSe4", "space_group": "I-4m2", "property": "surface energy and band edges", "of": {"face": "(1 1 10)", "termination": "Zn5TeSe4, with Zn5TeSe4 at 2.03 Å beneath it as cut"}, "method": {"name": "r²SCAN on a slab, with HSE06 for the band edges that are marked so", "program": "dft", "known_error": "In our tests on ten faces, ionisation energies were on average 0.4 eV off in HSE06 and 0.8 in r²SCAN, and up to 1.1 and 1.7 too low (MgO), and seven faces' affinities 0.3 and 0.4 eV off on average, and up to 0.9 and 1.2; the surface energy is untested."}, "notes": ["The cut breaks 6.8 Zn–Se (2.47 Å) and 1.7 Zn–Te (2.60 Å) bonds per nm², for the two new faces together.", "The slab is bare and stoichiometric. A learned potential (PET-OMat) chose its cut and starting positions, from which r²SCAN relaxed it, with its middle held. A reconstruction may have been missed.", "The remaining notes are on the crystal's structure and ground state.", "The gap in r²SCAN is typically 20 to 30% too narrow, by our tests.", "With spin–orbit coupling a gap in r²SCAN is usually too narrow, so it needn't be nearer the real one than the gap without."], "structure": {"cell": {"a": 4.078, "c": 28.681}, "sites": [["Zn", "2a", 0, 0, 0], ["Zn", "4e", 0, 0, 0.1937], ["Zn", "4e", 0, 0, 0.4033], ["Te", "2c", 0, 0.5, 0.25], ["Se", "4f", 0, 0.5, 0.0483], ["Se", "4f", 0, 0.5, 0.6451]], "relaxed_in": "r²SCAN", "starting_structure": "a calculated one from the Materials Project", "slab": {"atoms": 90, "thickness_A": 18.3, "surface_cell": {"a": 5.77, "b": 20.33, "gamma": 90.0}}}, "values": {"surface_energy_J_per_m2": 0.38, "ionisation_energy_eV": 5.64, "electron_affinity_eV": 4.06, "ionisation_energy_hse06_eV": 5.95, "electron_affinity_hse06_eV": 3.87, "gap_at_face_eV": 1.58, "tensile_surface_stress_averaged_over_directions_N_per_m": 0.4, "outer_atoms_move_out_from_slab_middle_A": {"Zn": {"least": -0.54, "greatest": -0.42}, "Se": 0.11, "Te": 0.37}}, "ground_state": {"method": "r²SCAN", "program": "dft", "energy_above_hull_meV_per_atom": 15, "magnetic_order": "none"}, "notes_on_the_results": {"notes": ["The values leave out spin–orbit coupling, which takes the crystal's gap from 1.58 to 1.37 eV, and can move both band edges."]}, "run_times": {"this_property": ["The learned potential PET-OMat, first guess at the structure, which DFT may not use (10 atoms): 7 s on 4 vCPUs (Intel Xeon).", "The learned potential PET-OMat, screening and relaxations of candidate slabs, 4 runs (at most 128 atoms): from 22 s (1 face) to 3.3 min (14 faces) on 16 vCPUs, summing to 5.3 min.", "r²SCAN relaxation in a fixed cell, 10 runs (cell with vacuum): from 9 s (20 atoms, 9 k-points, 3 steps) to 91 s (90 atoms, 3 k-points, 5 steps) on 16 vCPUs (AMD EPYC), summing to 6.1 min.", "r²SCAN single point, 17 runs: from 21 s (40 atoms, 16 k-points, cell with vacuum) to 4.0 min (50 atoms, 56 k-points, cell with vacuum) on 16 vCPUs (AMD EPYC), summing to 20 min.", "r²SCAN single point, 11 runs: from 12 s (10 atoms, 48 k-points) to 85 s (50 atoms, 3 k-points, cell with vacuum) on 4 vCPUs (AMD EPYC), summing to 5.8 min.", "r²SCAN single point with band energies, 5 runs (cell with vacuum): from 53 s (40 atoms, 16 k-points, bands at 28 k-points) to 3.5 min (90 atoms, 4 k-points, bands at 13 k-points) on 16 vCPUs (AMD EPYC), summing to 9.7 min.", "r²SCAN single point with band energies, 2 runs (10 atoms, bands at 1 k-point): 8 s (25 k-points) and 10 s (49 k-points) on 4 vCPUs (AMD EPYC).", "HSE06 single point (10 atoms, 49 k-points): 18 s on 16 vCPUs (AMD EPYC).", "HSE06 single point (60 atoms, 3 k-points, cell with vacuum): 87 min on 32 vCPUs (AMD EPYC).", "HSE06 single point, 4 runs (cell with vacuum): from 4.1 min (20 atoms, 9 k-points) to 35 min (50 atoms, 3 k-points) on 16 vCPUs (AMD EPYC), summing to 50 min.", "Together these used 71 vCPU-hours.", "These runs were for 7 cuts of its faces together."]}}